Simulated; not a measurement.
{"formula": "PtPoBr2", "space_group": "P2_1/m", "property": "electric field gradients and quadrupole couplings", "method": {"name": "r²SCAN+rVV10", "program": "dft", "known_error": "In our tests on 74 crystals, 83 quadrupole couplings of various elements lay typically 10% from the measured ones, and within 25% four times in five, though small ones can be far off."}, "notes": ["The gradients are for atoms at rest. Vzz is the tensor's principal value of largest size. A coupling is the size of eQVzz/h, for the isotope's tabulated quadrupole moment Q (Stone, IAEA, INDC(NDS)-0833, 2021). A site's number counts its element's sites in the structure's order.", "Spin–orbit coupling is left out, which can move the gradients at and beside Pt and Po. In our tests it moved some heavy elements' by next to nothing, and Bi's in Bi₂Se₃ by over half.", "We haven't compared a gradient at Po with measurement, so the known error doesn't cover it.", "The remaining notes are on the crystal's structure and ground state.", "Nearly all the compounds of Po from which the hull is built are copies of like elements' compounds, so a missing competing phase is likelier than usual.", "With spin–orbit coupling a gap in r²SCAN+rVV10 is usually too narrow, so it needn't be nearer the real one than the gap without."], "caution": "The crystal's structure or ground state is in some doubt; see the notes after the results.", "structure": {"cell": {"a": 6.932, "b": 3.978, "c": 8.188, "beta": 108.2}, "sites": [["Pt", "2e", 0.2446, 0.25, 0.4893], ["Po", "2e", 0.5145, 0.25, 0.3174], ["Br", "2e", 0.0112, 0.25, 0.6833], ["Br", "2e", 0.7181, 0.25, 0.9489]], "relaxed_in": "r²SCAN+rVV10", "starting_structure": "a guess, made by putting other elements into another crystal's structure, with its cell estimated from like compounds, by learned potentials and a fit to DFT's volumes"}, "values": {"sites": {"Pt": {"Vzz_1e21_V_per_m2": null}, "Po": {"Vzz_1e21_V_per_m2": -67.1, "asymmetry": 0.05}, "Br1": {"Vzz_1e21_V_per_m2": 15.7, "asymmetry": 0.51, "Vzz_axis": "at 25° to its shortest bond (to Pt)", "isotope": "79Br", "quadrupole_coupling_size_MHz": 117, "highest_NQR_line_MHz": 61.2}, "Br2": {"Vzz_1e21_V_per_m2": -18.8, "asymmetry": 0.58, "Vzz_axis": "at 84° to its shortest bond (to Po)", "isotope": "79Br", "quadrupole_coupling_size_MHz": 141, "highest_NQR_line_MHz": 74.1}}}, "ground_state": {"method": "r²SCAN+rVV10", "program": "dft", "energy_above_hull_meV_per_atom": 0, "magnetic_order": "none"}, "notes_on_the_results": {"notes": ["In 10²¹ V/m², Vzz comes out as −9.57 (asymmetry 0.10) at Pt. That isn't given as a value, since it's what is left of large parts that cancel, on which our codes have disagreed.", "By Löwdin's projections, Br1's p orbital along the axis of Vzz holds 1.69 electrons, and the two across it 1.81 each on average; Br2's p orbital along the axis of Vzz holds 1.93 electrons, and the two across it 1.75 each on average. These counts move charge from anions to cations, so they compare only between sites with like neighbours, and to about 0.03 electron. In our tests an imbalance of under 0.2 electron followed the gradient poorly.", "The remaining notes are on the crystal's structure and ground state.", "The crystal's relaxation began in space group P-1 with 8 atoms in the primitive cell, and ended within 0.03 Å of the higher symmetry of space group P2_1/m.", "In our tests on compounds of Rh, Ir, Pd, Pt or Au with oxygen or a halogen, so narrow a gap in r²SCAN+rVV10 was typically 45 to 65% narrower than HSE06's, which may itself be too wide."]}, "run_times": {"this_property": ["r²SCAN+rVV10 single point with electric field gradients (8 atoms, 192 k-points): 11 s on 16 vCPUs (Intel Xeon).", "r²SCAN+rVV10 single point (8 atoms, 192 k-points): 22 s on 16 vCPUs (Intel Xeon).", "Together these used 8.8 vCPU-minutes."]}}